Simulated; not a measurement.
{"formula": "GaSnON", "space_group": "Pca2_1", "property": "lattice thermal conductivity", "of": {"temperature_K": 600}, "method": {"name": "the phonons' Boltzmann equation with three-phonon, four-phonon and isotope scattering, and wave-like tunnelling between branches, on forces from r²SCAN+rVV10", "program": "The DFT code, phono3py 4.13 and FourPhonon 1.3, with our own scripts for the force constants", "known_error": "In our test of r²SCAN+rVV10 near 300 K on 14 crystals of layers or chains, and none of molecules, it was typically a factor of 1.4 from the measured value, and mostly too high."}, "notes": ["The conductivity is a mean over directions, for the perfect lattice as it is at 0 K, whether or not that survives to this temperature.", "The force constants were fitted to the forces in 86 randomly displaced supercells, with Born charges found by perturbation theory with r²SCAN.", "Across weak bonds the value is the least sure: in three layered crystals, other random supercells moved it by 11 to 24%, and the ratio of the best direction to the worst by up to 37%.", "The strongest bonds set the cubic forces' share, which says little of a loosely held atom.", "The carriers' medians are weighted by the heat that each mode carries, and that of the free path needn't be the product of the other two. These medians follow whichever modes still carry the heat, so more scattering can raise them.", "The carriers' speed along a direction is only its part that way, and the figures that name no direction are of the mean.", "Branches are counted from the lowest at each wavevector.", "The phonons' mesh has 495 wavevectors, and a listed mode's share of the heat is that of all its equivalent wavevectors together. The modes nearest Γ also stand for the longer waves that the mesh misses, so their shares, and those of the lowest frequencies, depend on the mesh.", "Tunnelling between branches is in the conductivity, and is left out of the shares of the heat and of the medians.", "The crystal is taken as perfectly ordered, and any mixing of its elements on one kind of site, as in a solid solution, would usually lower the conductivity, and greatly if their masses differ widely.", "Wavevectors q are in the reciprocal axes of the conventional cell.", "The values leave out spin–orbit coupling.", "The remaining notes are on the crystal's structure and ground state.", "The gap in r²SCAN+rVV10 is typically 20 to 30% too narrow, by our tests."], "structure": {"cell": {"a": 5.531, "b": 8.757, "c": 5.156}, "sites": [["Ga", "4a", 0.0777, 0.0803, 0], ["Sn", "4a", 0.0429, 0.6787, 0.0132], ["O", "4a", 0.1057, 0.7534, 0.6279], ["N", "4a", 0.0955, 0.0962, 0.6267]], "relaxed_in": "r²SCAN+rVV10", "starting_structure": "a calculated one from the Open Quantum Materials Database"}, "values": {"conductivity_W_per_m_K": 11, "conductivity_by_axis_W_per_m_K": {"a": 14, "b": 1.9, "c": 17}, "isotopically_pure_conductivity_W_per_m_K": 11, "conductivity_in_100_nm_grains_W_per_m_K": 5.1, "conductivity_by_axis_within_one_100_nm_grain_W_per_m_K": {"a": 6.5, "b": 0.76, "c": 8.1}, "frequency_below_which_heat_is_carried_in_100_nm_grains_cm-1": {"50%": 59, "90%": 191}, "percent_of_heat_by_the_lowest_three_branches_in_100_nm_grains": 71, "lattice_thermal_diffusivity_mm2_per_s": 4.5, "isochoric_heat_capacity_MJ_per_m3_K": 2.47, "heat_carriers": {"median_free_path_nm": 130, "median_speed_km_per_s": 2.7, "median_lifetime_ps": 41, "percent_of_heat_capacity_that_carries_half_the_heat": 0.68}, "heat_carriers_along_the_best_direction": {"median_speed_km_per_s": 2.5, "median_lifetime_ps": 37, "percent_of_heat_capacity_that_carries_half_the_heat": 0.4}, "heat_carriers_along_the_worst_direction": {"median_speed_km_per_s": 1.6, "median_lifetime_ps": 98, "percent_of_heat_capacity_that_carries_half_the_heat": 0.05}, "frequency_below_which_heat_is_carried_cm-1": {"50%": 43, "90%": 126}, "percent_of_heat_by_frequency_cm-1": {"0 to 20": 8, "20 to 40": 38, "40 to 60": 24, "60 to 80": 16, "80 to 100": 2, "100 to 120": 2, "120 to 140": 1, "140 to 160": 1, "160 to 180": 2, "180 to 200": 2, "over 200": 4}, "percent_of_heat_by_branch": {"1": 25, "2": 31, "3": 30, "4": 1, "5": 1, "6": 0, "7 to 48": 12}, "modes_that_carry_the_most_heat": [{"branch": 3, "at": "q = (0, 1/5, 1/11)", "equivalent_wavevectors": 4, "frequency_cm-1": 34, "speed_km_per_s": 4.6, "lifetime_ps": 73, "percent_of_heat": 3.3}, {"branch": 3, "at": "q = (0, 0, 1/11)", "equivalent_wavevectors": 2, "frequency_cm-1": 34, "speed_km_per_s": 5.5, "lifetime_ps": 110, "percent_of_heat": 3.2}, {"branch": 2, "at": "q = (0, 0, 1/11)", "equivalent_wavevectors": 2, "frequency_cm-1": 18, "speed_km_per_s": 3.0, "lifetime_ps": 330, "percent_of_heat": 2.9}, {"branch": 3, "at": "q = (1/9, 1/5, 0)", "equivalent_wavevectors": 4, "frequency_cm-1": 33, "speed_km_per_s": 4.7, "lifetime_ps": 62, "percent_of_heat": 2.9}, {"branch": 3, "at": "q = (1/9, 1/5, 1/11)", "equivalent_wavevectors": 8, "frequency_cm-1": 45, "speed_km_per_s": 4.4, "lifetime_ps": 37, "percent_of_heat": 2.7}, {"branch": 1, "at": "q = (0, 1/5, 1/11)", "equivalent_wavevectors": 4, "frequency_cm-1": 19, "speed_km_per_s": 3.0, "lifetime_ps": 130, "percent_of_heat": 2.6}, {"branch": 2, "at": "q = (1/9, 1/5, 1/11)", "equivalent_wavevectors": 8, "frequency_cm-1": 30, "speed_km_per_s": 3.0, "lifetime_ps": 81, "percent_of_heat": 2.6}, {"branch": 2, "at": "q = (1/9, 0, 0)", "equivalent_wavevectors": 2, "frequency_cm-1": 21, "speed_km_per_s": 3.1, "lifetime_ps": 190, "percent_of_heat": 2.1}], "heat_capacity_weighted_anharmonic_linewidth_percent_of_frequency": 1.4, "cubic_forces_at_classical_thermal_displacements_percent_of_harmonic": 22, "four_phonon_percent_of_heat_carrying_phonons_scattering": 7, "tunnelling_percent_of_conductivity": 1}, "ground_state": {"method": "r²SCAN+rVV10", "program": "dft", "energy_above_hull_meV_per_atom": 76, "magnetic_order": "none"}, "notes_on_the_results": {"notes": ["The conductivity would be 8% higher without four-phonon scattering, and 5% lower in the relaxation-time approximation.", "Our own correction for the longest sound waves, which phono3py's mesh samples poorly, gives 13% of the conductivity.", "The grains' walls are taken to scatter every phonon. The conductivity in grains includes 0.16 W/(m K) of tunnelling, which was calculated again with the walls' scattering added to the modes' widths. The values by axis within one grain include tunnelling.", "By the fitted force constants, the lowest optical mode at Γ is 79 cm⁻¹, moving the atoms mostly along c, with 87% of its kinetic energy on Sn; and the lowest mode of the waves that double the cell, at q = (0, 1/2, 0), is 7 cm⁻¹, moving the atoms mostly along a, with 53% of its kinetic energy on Sn and 32% on Ga. Under 40 cm⁻¹ the fit can be off by tens of cm⁻¹, and can hide a weak instability. A mode can be low because its atoms are heavy, so these shares needn't show which atom is held most loosely.", "A separate calculation of its harmonic spectrum, by frozen waves, found no imaginary mode at its own wavevectors."]}, "run_times": {"this_property": ["Drawing of randomly displaced supercells: 2 s on 4 vCPUs (AMD EPYC).", "r²SCAN+rVV10 single point, 84 runs: from 6 s (48 atoms, 2×2×2 k-mesh) to 19 s (80 atoms, 2×2×2 k-mesh) on 16 vCPUs, summing to 15 min.", "r²SCAN+rVV10 single point, 6 runs (48 atoms, 4 k-points): 12 to 17 s each on 4 vCPUs (AMD EPYC), summing to 87 s.", "r²SCAN DFPT permittivity and Born charges with their ground state (16 atoms, 72 k-points, further k-points of its own for the field's response): 32 s on 16 vCPUs (AMD EPYC).", "phono3py and FourPhonon, phonon Boltzmann transport with three-phonon scattering and randomly sampled four-phonon processes, after a fit of force constants to given forces (16 atoms, 495 three-phonon q-points): 4.2 min on 16 vCPUs (Intel Xeon).", "Together these used 5.5 vCPU-hours."]}}